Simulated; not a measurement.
{"formula": "Cu2WS4", "space_group": "I-42m", "property": "Seebeck coefficient against doping and temperature", "of": {"carriers": "electrons"}, "method": {"name": "Boltzmann equation at a constant relaxation time, on HSE06's bands with spin–orbit coupling, as our own script fitted them to its levels and r²SCAN's", "program": "The DFT code and BoltzTraP2 26.3.1"}, "notes": ["BoltzTraP2 interpolated the bands from 122 k-points that symmetry leaves distinct, and misses further points near the edges by about 2 meV.", "Each mass is that of one parabolic band with as many electrons and the same conductivity or Seebeck coefficient.", "The values without an axis are for grains of all orientations side by side.", "While one sign of carrier conducts, the coefficient depends on how the relaxation time changes with energy, and not on its length. The second set of values has scattering in proportion to the density of states, which in doped crystals missed measurements by more, nearly always falling short, and sometimes had the wrong sign.", "Doping only moves the Fermi level in the static crystal's bands, which is crude at 10²¹ per cm³. Phonon drag and polarons are left out, and whether the crystal can be so doped or so heated isn't calculated.", "The remaining notes are on the crystal's structure and ground state.", "r²SCAN+rVV10 puts Cu's and Ag's filled d levels too high, so such a compound's gap is typically 0.6 to 1.1 eV too narrow, and can close."], "caution": "Some of these results are doubtful; see the notes after them.", "values": {"net_doping_per_cm3": [1e+18, 1e+19, 1e+20, 1e+21], "seebeck_coefficient_microvolt_per_K": {"300 K": [-578, -381, -191, -83], "600 K": [-698, -500, -308, -153], "900 K": [-772, -574, -378, -196]}, "seebeck_coefficient_with_scattering_by_density_of_states_microvolt_per_K": {"300 K": [-528, -331, -138, 16], "600 K": [-609, -411, -215, -41], "900 K": [-674, -476, -279, -95]}, "seebeck_coefficient_by_axis_microvolt_per_K": {"a": {"300 K": [-578, -380, -189, -73], "600 K": [-689, -491, -298, -142], "900 K": [-762, -564, -368, -188]}, "c": {"300 K": [-584, -388, -206, -143], "600 K": [-757, -559, -368, -204], "900 K": [-818, -619, -422, -231]}}, "conductivity_over_relaxation_time_1e18_per_ohm_m_s": {"300 K": [0.016, 0.16, 1.6, 11], "600 K": [0.012, 0.12, 1.2, 9.3], "900 K": [0.0086, 0.086, 0.84, 7.3]}, "conductivity_over_relaxation_time_by_axis_1e18_per_ohm_m_s": {"a": {"300 K": [0.022, 0.22, 2.1, 14], "600 K": [0.016, 0.16, 1.5, 11], "900 K": [0.011, 0.11, 1.0, 8.7]}, "c": {"300 K": [0.0048, 0.048, 0.47, 5.1], "600 K": [0.0049, 0.049, 0.49, 5.0], "900 K": [0.0045, 0.044, 0.44, 4.3]}}, "fermi_level_above_the_conduction_band_bottom_eV": {"300 K": [-0.11, -0.05, 0.02, 0.14], "600 K": [-0.29, -0.17, -0.05, 0.1], "900 K": [-0.51, -0.33, -0.15, 0.05]}, "conductivity_mass_in_electron_masses": {"300 K": [1.8, 1.8, 1.8, 2.5], "600 K": [2.3, 2.3, 2.4, 3.0], "900 K": [3.3, 3.3, 3.3, 3.9]}, "seebeck_mass_in_electron_masses": {"300 K": [1.9, 1.9, 1.9, 2.9], "600 K": [2.4, 2.5, 2.5, 3.1], "900 K": [2.9, 2.9, 2.9, 3.1]}, "highest_power_factor_over_relaxation_time_1e10_W_per_m_K2_s": {"300 K": 7.8, "600 K": 22, "900 K": 28}, "doping_at_that_power_factor_per_cm3": {"300 K": 1e+21, "600 K": 1e+21, "900 K": 1e+21}, "seebeck_coefficient_at_that_power_factor_microvolt_per_K": {"300 K": -83, "600 K": -153, "900 K": -196}, "with_a_coefficient_of_at_least_100_microvolt_per_K": {"highest_power_factor_over_relaxation_time_1e10_W_per_m_K2_s": {"300 K": 6.2}, "doping_at_that_power_factor_per_cm3": {"300 K": 4e+20}, "seebeck_coefficient_at_that_power_factor_microvolt_per_K": {"300 K": -100}}, "gap_of_these_bands_eV": 2.31}, "structure": {"cell": {"a": 5.393, "c": 10.119}, "sites": [["Cu", "4c", 0, 0.5, 0], ["W", "2a", 0, 0, 0], ["S", "8i", 0.239, 0.239, 0.1274]], "relaxed_in": "r²SCAN+rVV10", "starting_structure": "a measured one from the Crystallography Open Database"}, "ground_state": {"method": "r²SCAN+rVV10", "program": "dft", "energy_above_hull_meV_per_atom": 39, "magnetic_order": "none"}, "notes_on_the_results": {"notes": ["The bands are r²SCAN's, corrected by a fit to HSE06's own levels at 54 k-points. Near the edges the fit misses a point that is left out of it by about 2 meV, on average.", "The bands have a gap of 2.31 eV, against a gap of 1.60 eV in r²SCAN with spin–orbit coupling.", "Within 0.3 eV of their bottom, the conduction bands have minima at the zone-boundary point k = (0, 0, 1) (one valley), at a point near k = (0.06, 0.06, 1) (one valley, with one spin, 0.14 eV higher), at the zone-boundary point k = (0, 0, 1) (one valley, with one spin, 0.16 eV higher) and at a point near k = (0.5, 0.12, 0.5) (8 valleys, with one spin, 0.21 eV higher). Here k is in the reciprocal axes of the conventional cell. Valleys with a barrier of under 15 meV between them count as one. Where the coupling parts the spins, a valley that is named for a point may lie beside it.", "The highest power factor is sought among the dopings of 10¹⁷ to 10²¹ per cm³ that give the coefficient the carriers' own sign, and leave the Fermi level within 0.5 eV of the gap. At 300, 600 and 900 K it is still rising at one of those limits. At 300 K its coefficient is under 100 μV/K in size, so the carriers' own conduction of heat would leave a poor thermoelectric."], "on_the_method": {"known_error": "In our only tests with gaps over 1 eV in r²SCAN, on three oxides and TiCoSb, whose gaps reach 2.2 eV, it fell short of all 14 measured coefficients, typically by a third."}}, "run_times": {"this_property": ["r²SCAN single point, 2 runs (7 atoms): 7 s (75 k-points) and 10 s (245 k-points) on 4 vCPUs (AMD EPYC).", "r²SCAN single point with band energies, 3 runs (7 atoms, 75 k-points): from 9 s (bands at 12 k-points) to 14 s (bands at 63 k-points) on 4 vCPUs (AMD EPYC), summing to 34 s.", "r²SCAN+SOC single point with band energies, 3 runs (7 atoms, 75 k-points): from 11 s (bands at 30 k-points) to 21 s (bands at 42 k-points) on 16 vCPUs (AMD EPYC), summing to 53 s.", "r²SCAN+SOC single point with band energies, 2 runs (7 atoms, 75 k-points): 18 s (bands at 8 k-points) and 18 s (bands at 4 k-points) on 4 vCPUs (AMD EPYC).", "Gaussian-process model of a hybrid's correction to the bands, 3 runs: 2 to 3 s each on 4 vCPUs (AMD EPYC), summing to 7 s.", "HSE06+SOC single point with band energies, 2 runs (7 atoms, 32 k-points, light settings): 2.0 min (bands at 20 k-points) and 2.5 min (bands at 26 k-points) on 16 vCPUs (AMD EPYC).", "BoltzTraP2, band interpolation and Boltzmann transport (7 atoms, 16 bands, 122 irreducible k-points): 9 s on 4 vCPUs (AMD EPYC).", "BoltzTraP2, band interpolation and search for valleys (7 atoms, 16 bands, 122 irreducible k-points): 4 s on 4 vCPUs (AMD EPYC).", "Together these used 93 vCPU-minutes."]}}